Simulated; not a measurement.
{"defect": "a dangling bond on Si, backed by two Si and one O", "passivant": "H", "place": "0.6 Å into the Si from interface 2, the lower (001) face of Si under Al₂O₃", "stack": "Al₂O₃ on Si(001)", "series": ["one dangling bond's passivants (at H120, a dangling bond on Si, backed by two Si and one O) in a stack of Al₂O₃ on Si(001), by the passivant", "H on the dangling bonds in a stack of Al₂O₃ on Si(001)"], "model": "The clean cell has 255 atoms and is 10.9 × 10.9 Å in the plane. It repeats 17 Å of Si and 15 Å of amorphous Al₂O₃, with no vacuum. The cell is a periodic stack of 17 Å of Si(001), at its own r²SCAN lattice in the plane, and 15 Å of amorphous Al₂O₃, of about 3.2 g/cm³. The channel's two faces have 24 Si–O and 4 Si–H bonds, and 2 Si–Si between their own atoms. The film has just enough oxygen to close every shell. The learned potentials NEP89 and PET-MAD melted the film and cooled it over about 110 ps, with restraints that kept the faces' chosen bonds, the layers and a small dipole, and kept it from crystallising. It was chosen from several such quenches for a clean gap and a weak field in the channel, in r²SCAN. r²SCAN made and undid 12 defects in it, to let it settle, and relaxed its atoms and its period. A real interface has many local structures, and this is only one model. The disorder of so small a cell leaves a built-in field of about 0.7 V/nm in the film, in HSE06, which shifts its levels with depth.", "method": "Plane-wave PAW DFT in our DFT code, with waves that fade out about a cutoff of 510 eV and end at 561, the one k-point (¼, ¼, ¼) and 0.01 eV of Gaussian smearing. The meta-GGA r²SCAN and the screened hybrid HSE06 each relaxed all the atoms, at a fixed lattice. The learned potential PET-MAD, which knows no charge, relaxed 11 starts of the bare defect and 13 with the passivant, and proposed their forms. Rough neutral single points, and then the relaxed states' orbitals, suggested which charges could be stable with the Fermi level between about -1.6 and 2.0 eV on HSE06's scale below. No charge past ±4 was tried, nor past ±2 in a cell that differs from the clean one only by an O atom or an added H. r²SCAN relaxed the likeliest forms, and any that were built by rule, with the charge +1, 0 or −1 when bare and 0, −1 or −2 with the passivant. In each charge that the passivated one held, it also relaxed any new form among the lowest two that another learned potential found from those forms and 32 or more distortions. HSE06 relaxed the lowest of them, and further starts. Each charge's lowest state was then solved again with a free spin and a search for lower electronic states. A charge counts only if it stays at the defect, and its periodic images are removed by this study's own solution of Komsa and Pasquarello's model for layered dielectrics. The single points are only of the charges that HSE06 holds. So small a cell can't show a shallow level. A layer's band edges are calculated apart, in the same functional on a k-mesh, and lined up by the potential at its inner atoms. They are the bulk material's, and lack a thin layer's confinement, though a monolayer's are those of the lone sheet. A crystal's have r²SCAN's shift from spin–orbit coupling, which nothing else has, and a glass's lie in the tails of its bands. No energy has vibrations or temperature.", "known_errors": "Against 10 measured activation energies of H₂'s reaction with dangling bonds and of the H's loss, with zero-point terms, HSE06 was 0.35 eV off on average (16% of their size). That missed our marks, but beat predicting no change between like cases. The others' mean misses were: HISS 0.36 eV (17%), r²SCAN 0.39 eV (18%). At the Si and Ge of a channel, its barriers counted from H₂ in the gas were on average 0.33 eV too low (21%), and its energies to free an H atom 0.48 eV too high (18%). Some of the measured barriers count from H₂ dissolved in the oxide, which could move that first error by 0.1 eV (6%) either way. Those are all in Si, SiGe, SiC or SiO₂, and no other material's, passivant's or step's energy was checked. r²SCAN's anharmonic X–H stretches were on average 2.6% from 12 measured ones, some of them on free surfaces. That failed our check, as it did no better between like cases than predicting no change. Against 10 measured levels of dangling bonds at Si and SiC under SiO₂, HSE06 was 0.58 eV off on average (28% of the gap). That failed our check, as it did no better between like cases than predicting no change. On Si its +1/0 levels were on average 0.31 eV too low (28%), and its 0/−1 levels 0.13 eV too high (12%). On SiC those of a C adatom over a second-layer C, which may not be the measured centre, were 2.01 eV too high (62%). Against 46 measured levels of main-group defects in bulk crystals, placed in the middle of such stacks' channels, HSE06 gave a value for 43, and was 0.13 eV off on average (7% of the gap). That missed our marks, but beat predicting no change between like cases. Against 24 measured levels of transition metals placed likewise, HSE06 was 0.18 eV off on average (13% of the gap). That passed our check. Against 9 measured levels in insulators, which are less surely assigned, HSE06 gave a value for 7, and was 0.54 eV off on average (8% of the insulator's calculated gap), mostly too low. That missed our marks, but beat predicting no change between like cases. Against 36 measured valence offsets at insulators, HSE06 was 0.73 eV off on average (36% of their size), mostly too low. That missed our marks, but beat predicting no change between like cases. HSE06's isotropic hyperfine couplings were a median of 22% from 9 measured ones. That missed our marks, but beat predicting no change between like cases. This stack's HSE06 barrier for holes from Si into amorphous Al₂O₃, as a mean over its interfaces, is 0.44 eV (14%) under the median of 4 laboratories' measurements, which span 0.8 eV. This stack's HSE06 barrier for electrons from the valence edge of Si into amorphous Al₂O₃, as a mean over its interfaces, is 0.74 eV (22%) under the median of 2 laboratories' measurements. A 4×4 k-mesh moved r²SCAN's formation energies of seven defects by up to 0.03 eV (about 1%) in a stack on Si that is 12 Å wide, and a Si vacancy's by 0.18 eV (about 5%) in one of 11 Å. The search for forms had one round unless the method says two, and it can miss a lower one, above all in a glass. After one round, a harder search put some charge over 0.1 eV lower in r²SCAN in 18 of 70 random defects, by 0.55 eV on average (19% of those formation energies) and up to 1.3. After two, a third round did so in 8 of 50 others, by 0.47 eV on average (23% of those formation energies) and up to 1.0. A state with fewer than two unpaired electrons had our DFT code's light search for lower electronic states, and its standard one lowered none of 180 such states. In 139 defects, VASP's r²SCAN levels on the same structures differed by 0.02 eV on average (0.8% of the first layer's HSE06 gap). In 73 cases drawn at random, a wider search from another seed found a passivated form over 0.1 eV lower in r²SCAN for 21, by up to 3.44 eV (74% of its binding energy). In 69 cases, VASP's r²SCAN binding energy on the same structures differed by 0.03 eV on average (0.5%).", "notes": ["The passivated site is the clean stack's own, which was built round this H.", "In each charge the search preferred forms in which the passivant stays as a cap on that atom. One with other bonds can be lower.", "The lone interstitial: In HSE06's charge +1 it brings the new bonds Si34–H256 and Si41–H256. In HSE06's charge −1 it brings the new bond Si37–H256.", "Bare: In charge 0 the atoms ended in different forms in HSE06 and r²SCAN, so part of their difference is one of structure.", "With the passivant: Other charges were tried only in r²SCAN, which gave none that HSE06 took up. This cell can't show a shallow level."], "conventions": "Edges, levels and orbitals count from each functional's own valence edge of Si, where that layer comes nearest to the bare defect, though a lone interstitial inside that layer counts from the edge at its own place. A built-in field makes that edge vary with depth, which moves any energy that changes the charge. A binding energy is what it takes to remove the passivant, and a reaction energy is negative where passivation gives energy off. An energy at an edge or at mid-gap has the Fermi level there in Si, and each defect in its lowest held charge. Atoms keep their numbers in the clean stack, added ones follow those, and z runs across the layers. Each near atom is at its periodic image nearest the defect, so a bond may cross the cell's edge. An IAO charge is an atom's charge in our DFT code's intrinsic atomic orbitals.", "band_edges_eV": {"HSE06": {"Si": {"valence": 0.0, "conduction": 1.13}, "amorphous Al₂O₃": {"valence": -3.43, "conduction": 2.01}}, "HISS": {"Si": {"valence": 0.0, "conduction": 1.41}, "amorphous Al₂O₃": {"valence": -3.88, "conduction": 2.63}}, "TASK": {"Si": {"valence": 0.0, "conduction": 1.0}, "amorphous Al₂O₃": {"valence": -3.11, "conduction": 3.01}}, "r²SCAN": {"Si": {"valence": 0.0, "conduction": 0.76}, "amorphous Al₂O₃": {"valence": -2.83, "conduction": 1.54}}, "G₀W₀ from HSE06, in the bulk crystal, on HSE06's scale, with no like correction to the defect's levels": {"known_error": "G₀W₀'s edges aren't shown to be better than the hybrids'. It has no vertex terms or vibrations, its gap of Si is 1.41 eV, or 26% over the 1.12 measured at room temperature, and a start from r²SCAN made seven crystals' gaps 6 to 15% narrower.", "Si": {"valence": -0.55, "conduction": 0.86}}}, "binding_energy_eV": {"against a free H atom": {"with both in charge 0": {"HSE06": 3.49, "HISS": 3.57, "r²SCAN": 3.47}, "at the valence edge": {"HSE06": 3.18, "HISS": 3.17, "r²SCAN": 3.47}, "at mid-gap": {"HSE06": 3.43, "HISS": 3.57, "r²SCAN": 3.38}, "at the conduction edge": {"HSE06": 2.87, "HISS": 2.94, "r²SCAN": 3.0}}, "against interstitial H, as found at one place 7.9 Å into the Si": {"at the valence edge, where HSE06 gives that the charge +1": {"HSE06": 1.81, "r²SCAN": 2.22}, "at mid-gap, where HSE06 gives that the charge +1": {"HSE06": 2.62, "r²SCAN": 2.51}, "at the conduction edge, where HSE06 gives that the charge −1": {"HSE06": 1.93, "r²SCAN": 2.1}}}, "reaction_energy_at_mid-gap_eV": {"exchanging atoms with H₂ molecules": {"HSE06": -1.17, "HISS": -1.31, "r²SCAN": -1.04}}, "effect on the gap of Si": {"bare, it has a deep level in the gap; with the passivant, it is neutral across the gap": ["HSE06", "HISS", "r²SCAN"]}, "lowest_held_charges_as_the_Fermi_level_rises_through_that_gap": {"bare": {"HSE06": ["+1", "0", "−1"], "HISS": ["+1", "0", "−1"], "TASK": ["+1", "0", "−1"], "r²SCAN": ["0", "−1"]}, "passivated": {"HSE06": ["0"], "HISS": ["0"], "r²SCAN": ["0"]}}, "charge_transition_levels_eV": {"bare": {"+1/0": {"HSE06": 0.31, "HISS": 0.41, "TASK": 0.02, "r²SCAN": 0.0}, "0/−1": {"r²SCAN": 0.28}}, "passivated": "No deep level was found."}, "agreement_of_the_functionals": {"spread_of_the_binding_energy_at_mid-gap": "0.19 eV, or 6% of HSE06's binding energy", "all_give_the_reaction_with_the_elements_one_sign": true, "all_give_one_effect_on_the_gap": true}, "bare_at_mid-gap_in_HSE06": [{"charge": "−1", "net_spin_moment_mu_B": 0, "atoms": [{"atom": "Si2", "bonds_angstrom": {"O116": 1.956, "Si10": 2.356, "Si9": 2.423}, "bond_angles_degrees": [99.6, 102.7, 105.2], "iao_charge": 0.13, "iao_charge_in_the_clean_stack": 0.67}, {"atom": "Al132", "bonds_angstrom": {"O236": 1.829, "O164": 1.852, "O178": 1.899, "O198": 1.911, "O201": 1.945}, "iao_charge": 1.3, "iao_charge_in_the_clean_stack": 1.29}, {"atom": "O186", "bonds_angstrom": {"Al212": 1.76, "Al174": 1.781, "Al168": 2.15}, "bond_angles_degrees": [87.3, 110.5, 162.2], "iao_charge": -0.9, "iao_charge_in_the_clean_stack": -0.9}, {"atom": "O152", "bonds_angstrom": {"Al145": 1.751, "Al162": 1.832, "Al172": 1.845}, "bond_angles_degrees": [94.4, 109.8, 142.2], "iao_charge": -0.91, "iao_charge_in_the_clean_stack": -0.87}, {"atom": "Al253", "bonds_angstrom": {"O247": 1.76, "O165": 1.81, "O147": 1.823, "O116": 1.871}, "bond_angles_degrees": [91.1, 101.3, 113.8, 115.8, 115.8, 119.9], "iao_charge": 1.35, "iao_charge_in_the_clean_stack": 1.37}, {"atom": "O227", "bonds_angstrom": {"Al181": 1.768, "Al226": 1.775, "Al162": 1.941}, "bond_angles_degrees": [105.8, 115.3, 135.6], "iao_charge": -0.9, "iao_charge_in_the_clean_stack": -0.88}], "new_bonds_angstrom": {"O116–Al253": 1.87}, "broken_bonds_angstrom": {"Al132–O186": 2.41, "O152–Al253": 2.95, "O227–Al253": 3.24}, "largest_move_of_a_host_atom_angstrom": {"within 5 Å": 1.01, "beyond": 0.24}, "localised_orbitals": [{"eV": -0.06, "spin": "both", "filling": 1.0, "share_on_the_near_atoms": 0.75, "largest_shares": {"Si2": 0.41, "Si10": 0.1, "Si9": 0.06}}], "included_correction_for_periodic_images_eV": -0.04}], "passivated_in_HSE06": [{"charge": "0", "net_spin_moment_mu_B": 0, "atoms": [{"atom": "Si2", "bonds_angstrom": {"H120": 1.488, "O116": 1.659, "Si10": 2.316, "Si9": 2.351}, "bond_angles_degrees": [104.8, 108.7, 110.3, 110.4, 110.4, 112.1], "iao_charge": 0.67, "iao_charge_in_the_clean_stack": 0.67}, {"atom": "H120", "bonds_angstrom": {"Si2": 1.488}, "iao_charge": -0.13, "iao_charge_in_the_clean_stack": -0.13}], "distances_across_the_defect_angstrom": {"Si2–H120": 1.49}, "largest_move_of_a_host_atom_angstrom": {"within 5 Å": 0.0, "beyond": 0.0}, "included_correction_for_periodic_images_eV": 0.0, "near_atoms_angstrom": {"Si2": [-0.39, 0.32, 0.54], "H120": [0.39, -0.32, -0.54], "O116": [-1.51, 1.36, -0.1], "Si10": [1.16, 1.48, 1.81], "O147": [-1.33, -0.45, -2.24], "Si9": [-1.52, -1.31, 1.81], "Al145": [-0.26, -1.63, -3.15], "Al253": [-1.07, 1.03, -3.31], "O125": [2.53, 2.4, -1.06], "Si3": [-2.72, 2.43, 0.36], "Al182": [-3.0, -1.08, -1.93], "Si7": [2.16, 3.06, 0.35], "O165": [0.35, 2.09, -3.26], "Al229": [2.03, 2.22, -2.68], "O217": [1.47, -1.82, -3.31], "O179": [2.64, 0.6, -3.14], "Si20": [-0.23, 2.8, 3.14], "Si17": [-2.94, 0.0, 3.16], "O123": [2.73, -3.16, -1.25]}}], "hydrogen's_vibrations_in_r²SCAN": {"charge": "0", "stretches_with_only_that_bond's_atoms_moving_per_cm": [{"bond": "Si2–H120", "length_angstrom": 1.49, "with_H": {"harmonic": 2146, "anharmonic_fundamental": 2068}, "with_D": {"harmonic": 1544, "anharmonic_fundamental": 1503}}], "harmonic_modes_of_its_H_with_all_other_atoms_held_per_cm": [641, 829, 2113], "their_zero_point_energy_eV": {"H": 0.222, "D": 0.157}}, "charges_tried_and_not_held_with_the_passivant": {"r²SCAN": {"−1": "an electron lay in the stack's own empty states, wholly or in part", "−2": "an electron lay in the stack's own empty states, wholly or in part"}}, "run_times": ["r²SCAN relaxation in our DFT code, 50 runs (254 to 256 atoms): 63 to 571 s each on 16 vCPUs (AMD EPYC, Intel Xeon).", "search of the defect's forms with the learned potential PET-MAD, 4 runs (254 to 256 atoms): 341 to 423 s each on 16 vCPUs (AMD EPYC, Intel Xeon).", "r²SCAN single point with a search for lower states in our DFT code, 7 runs (254 to 256 atoms): 123 to 376 s each on 16 vCPUs (AMD EPYC, Intel Xeon).", "r²SCAN rough single points on the proposed forms in our DFT code, 7 runs (254 to 256 atoms): 20 to 150 s each on 16 vCPUs (AMD EPYC, Intel Xeon).", "HSE06 relaxation in our DFT code, 2 runs (255 atoms): 226 to 289 s each on 16 vCPUs (AMD EPYC).", "HSE06 single point with a search for lower states in our DFT code, 2 runs (255 atoms): 433 to 1,531 s each on 32 vCPUs (AMD EPYC, Intel Xeon).", "HSE06 relaxation in our DFT code, 7 runs (254 to 256 atoms): 16 to 37 s each on one H200.", "HSE06 single point with a search for lower states in our DFT code, 5 runs (254 to 256 atoms): 29 to 40 s each on one H200.", "HISS single point with a search for lower states in our DFT code, 3 runs (254 atoms): 46 to 69 s each on one H200.", "HISS single point with a search for lower states in our DFT code, 2 runs (255 atoms): 512 to 1,124 s each on 32 vCPUs (AMD EPYC, AMD EPYC 9755).", "TASK single point with a search for lower states in our DFT code, 4 runs (254 to 255 atoms): 87 to 234 s each on 16 vCPUs (AMD EPYC, Intel Xeon).", "relaxations with a learned potential, and not DFT, 7 runs (255 to 256 atoms): 3 to 14 s each on one shared H100.", "r²SCAN single point with a search for lower states in our DFT code (255 atoms): 11 s on one H100.", "r²SCAN displacements of hydrogen in our DFT code (255 atoms): 310 s on 16 vCPUs (AMD EPYC).", "HSE06 relaxation in our DFT code, 3 runs (256 atoms): 16 to 25 s each on one H100.", "HSE06 single point with a search for lower states in our DFT code (256 atoms): 40 s on one H100."]}